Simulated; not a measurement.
{"formula": "Cu3WSe4", "space_group": "P-43m", "property": "relaxed structure and formation energy", "method": {"name": "r²SCAN", "program": "dft", "known_error": "On compounds other than oxides and halides in our tests, it missed measured formation enthalpies by 0.06 eV per atom and volumes by 1.6% on average. Its competing phases and elements may have used any of our builds. Put on one zero, their energies agreed within 0.13 meV per atom in nine of ten, but about one magnetic run in fifty ended in another state."}, "notes": ["A learned potential took the relaxation's first steps, and DFT finished it. No distortion of lower symmetry was looked for, except any that an order of spins or orbitals brings, so the crystal may be unstable against one.", "The values with spin–orbit coupling rest on a further run, with no atom moved and the spins started along c. All the others leave it out.", "The hull is built from a list of measured and predicted phases of these elements, in the same method. Most of those were relaxed by a learned potential and then loosely by DFT, which in a few left the potential's cell as it was.", "In our tests the cohesive energies of 22 transition metals missed by 0.4 eV per atom on average, and a compound carries its elements' errors in proportion.", "The states at the Fermi level are averaged over about 0.1 eV.", "The formation energy is relative to fcc Cu, bcc W and trigonal Se.", "Our list of phases has no other structure of this formula, so none was compared.", "The magnetic orders were compared without spin–orbit coupling, which is strong on W, and can change which is lowest.", "r²SCAN can give a metal moments that are too large, or that the real one lacks, and can choose the wrong order."], "caution": "Some of these results are doubtful; see the notes after them.", "values": {"formation_energy_eV_per_atom": -0.276, "energy_above_hull_meV_per_atom": 76, "cohesive_energy_eV_per_atom": 4.0, "band_gap_eV": 0.0, "states_at_fermi_level_per_eV_per_atom": 0.54, "unenhanced_sommerfeld_coefficient_mJ_per_K2_per_mol_of_atoms": 1.27, "density_g_per_cm3": 6.42, "volume_Å3_per_atom": 22.31, "magnetic_order": "ferromagnetic", "kind_of_order_is_decided_in_this_method": false, "net_moment_μB_per_formula_unit": 1.0, "formation_energy_with_spin_orbit_eV_per_atom": -0.271, "band_gap_with_spin_orbit_eV": 0.0, "states_at_fermi_level_with_spin_orbit_per_eV_per_atom": 0.6, "dimensions_of_bonding": 3, "is_polar": false, "nearest_neighbours_Å": {"W–Se": 2.42, "Cu–Se": 2.43}, "neighbours": {"Cu": "4 Se at 2.43 Å and 2 W at 2.82 Å [CuSe₄ tetrahedron]", "W": "4 Se at 2.42 Å and 6 Cu at 2.82 Å [WSe₄ tetrahedron]", "Se": "1 W at 2.42 Å and 3 Cu at 2.43 Å"}, "shortest_distances_of_other_pairs_Å": {"Cu–Cu": 3.98}, "lowest_mixture_of_other_formulas": [{"formula": "Cu2WSe4", "space_group": "I-42m", "share_of_atoms": 0.875, "formation_energy_eV_per_atom": -0.403, "structure_is_from": "the Materials Project"}, {"formula": "Cu", "share_of_atoms": 0.125}], "energy_above_that_mixture_meV_per_atom": 76}, "structure": {"cell": {"a": 5.631}, "sites": [["Cu", "3c", 0, 0.5, 0.5], ["W", "1b", 0.5, 0.5, 0.5], ["Se", "4e", 0.2514, 0.2514, 0.2514]], "relaxed_in": "r²SCAN", "before_relaxation": {"source": "a calculated one from the Alexandria database", "space_group": "P-43m", "cell": {"a": 5.672}, "sites": [["Cu", "3c", 0, 0.5, 0.5], ["W", "1b", 0.5, 0.5, 0.5], ["Se", "4e", 0.251, 0.251, 0.251]]}}, "notes_on_the_results": {"notes": ["Through its 4 Se, Cu shares edges with 2 W, and corners with 8 Cu (Cu–Se–Cu 110°). Through its 4 Se, W shares edges with 6 Cu.", "The magnetic order is undecided, since the lowest states are too close to rank with confidence."]}, "run_times": {"relaxation_and_ground_state": ["The learned potential PET-MAD, first guess at the structure, which DFT may not use (8 atoms): 15 s on 4 vCPUs (AMD EPYC).", "r²SCAN single point, 11 runs: from 8 s (8 atoms, 256 k-points, light settings) to 31 s (8 atoms, 686 k-points, spin-polarised) on 4 vCPUs (AMD EPYC), summing to 3.1 min.", "r²SCAN single point, 3 runs (16 atoms, spin-polarised): from 17 s (128 k-points, light settings) to 25 s (7×7×7 k-mesh) on 16 vCPUs (AMD EPYC), summing to 61 s.", "r²SCAN relaxation, 3 runs (8 atoms, spin-polarised): from 10 s (256 k-points, 5 steps) to 28 s (256 k-points, 6 steps) on 16 vCPUs (AMD EPYC), summing to 61 s.", "r²SCAN single point with band energies, 3 runs (8 atoms, 500 k-points, spin-polarised): from 21 s (bands at 45 k-points) to 30 s (bands at 155 k-points) on 16 vCPUs (AMD EPYC), summing to 73 s.", "r²SCAN single point with density of states (8 atoms, 108 k-points, 864-point k-mesh for the density of states, spin-polarised): 16 s on 16 vCPUs (AMD EPYC).", "r²SCAN+SOC single point with density of states (8 atoms, 108 k-points, 864-point k-mesh for the density of states): 92 s on 16 vCPUs (AMD EPYC).", "Together these used 94 vCPU-minutes."]}}